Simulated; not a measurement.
{"formula": "Rb2TlInCl6", "space_group": "P2_1/c", "property": "electric field gradients and quadrupole couplings", "method": {"name": "r²SCAN+rVV10", "program": "dft", "known_error": "In our tests on 74 crystals, 83 quadrupole couplings of various elements lay typically 10% from the measured ones, and within 25% four times in five, though small ones can be far off."}, "notes": ["The gradients are for atoms at rest. Vzz is the tensor's principal value of largest size. A coupling is the size of eQVzz/h, for the isotope's tabulated quadrupole moment Q (Stone, IAEA, INDC(NDS)-0833, 2021). A site's number counts its element's sites in the structure's order.", "Spin–orbit coupling is left out, which can move the gradients at and beside Tl and In. In our tests it moved some heavy elements' by next to nothing, and Bi's in Bi₂Se₃ by over half.", "We haven't compared a gradient at Tl with measurement, so the known error doesn't cover it.", "The remaining notes are on the crystal's structure and ground state.", "Without spin–orbit coupling, the gap in r²SCAN+rVV10 of a halide of Tl or Pb is typically about 10% too narrow."], "values": {"sites": {"Rb": {"Vzz_1e21_V_per_m2": -1.98, "asymmetry": 0.32, "isotope": "87Rb", "quadrupole_coupling_size_MHz": 6.38, "highest_NQR_line_MHz": 3.24}, "Tl": {"Vzz_1e21_V_per_m2": 3.04, "asymmetry": 0.29}, "In": {"Vzz_1e21_V_per_m2": 1.29, "asymmetry": 0.59, "isotope": "115In", "quadrupole_coupling_size_MHz": 24.1, "highest_NQR_line_MHz": 3.9}, "Cl1": {"Vzz_1e21_V_per_m2": 12.0, "asymmetry": 0.13, "Vzz_axis": "towards a neighbouring In", "isotope": "35Cl", "quadrupole_coupling_size_MHz": 23.6, "highest_NQR_line_MHz": 11.8}, "Cl2": {"Vzz_1e21_V_per_m2": 11.6, "asymmetry": 0.02, "Vzz_axis": "towards a neighbouring In", "isotope": "35Cl", "quadrupole_coupling_size_MHz": 22.9, "highest_NQR_line_MHz": 11.4}, "Cl3": {"Vzz_1e21_V_per_m2": 11.6, "asymmetry": 0.08, "Vzz_axis": "towards a neighbouring In", "isotope": "35Cl", "quadrupole_coupling_size_MHz": 22.9, "highest_NQR_line_MHz": 11.5}}}, "structure": {"cell": {"a": 7.264, "b": 7.962, "c": 13.045, "beta": 124.77}, "sites": [["Rb", "4e", 0.286, 0.0821, 0.7533], ["Tl", "2a", 0, 0, 0], ["In", "2d", 0.5, 0, 0.5], ["Cl", "4e", 0.1746, 0.0279, 0.275], ["Cl", "4e", 0.2543, 0.6637, 0.0447], ["Cl", "4e", 0.3927, 0.2245, 0.0516]], "relaxed_in": "r²SCAN+rVV10", "starting_structure": "a calculated one from the Alexandria database"}, "ground_state": {"method": "r²SCAN+rVV10", "program": "dft", "energy_above_hull_meV_per_atom": 23, "magnetic_order": "none"}, "notes_on_the_results": {"notes": ["By Löwdin's projections, Cl1's p orbital along the axis of Vzz holds 1.69 electrons, and the two across it 1.93 each on average; Cl2's p orbital along the axis of Vzz holds 1.69 electrons, and the two across it 1.93 each on average; Cl3's p orbital along the axis of Vzz holds 1.70 electrons, and the two across it 1.93 each on average. These counts move charge from anions to cations, so they compare only between sites with like neighbours, and to about 0.03 electron. In our tests such counts followed large changes of a gradient, but not always those of about 10%."]}, "run_times": {"this_property": ["r²SCAN+rVV10 single point with electric field gradients (20 atoms, 72 k-points): 19 s on 16 vCPUs (Intel Xeon).", "r²SCAN+rVV10 single point (20 atoms, 72 k-points): 16 s on 16 vCPUs (AMD EPYC).", "Together these used 9.3 vCPU-minutes."]}}